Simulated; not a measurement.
{"formula": "Li3PaZr2Se6", "space_group": "C2/m", "property": "orbital make-up of the electronic states", "method": {"name": "r²SCAN, with Löwdin's projections of the states", "program": "our DFT code", "known_error": "In our tests on 61 crystals, our DFT code and VASP agreed within 0.05 eV on a centre and 1 point on a share nine times in ten, but another choice of orbitals often changes a share by 10 to 60% of itself, and typically moves a centre by 0.1 eV, or by 0.3 for an early metal's d and 0.7 for a metal's p."}, "notes": ["Our DFT code projects the states on free atoms' orbitals, made orthogonal by Löwdin's method, and our own script averages over energy, so counts and shares are approximate.", "A shell's centre is the mean energy of the middle 80% of its filled states, over all its element's atoms, and its marks are the means around their 10% and 90% points. Its count includes its share of the bonds, so a formally empty shell has one too.", "Energies are from the Fermi level, and states are counted down to −12 eV, or −17 for Pa 6d, Zr 4d and Se 4p. A shell may have gaps between its marks, so its centre is a mean and needn't be a level. Weight in a distant band can pull a mark far out, and the centre too.", "In reality the 5f states of Pa are much changed by spin–orbit coupling and by correlation, which are left out, so their figures are only a rough guide.", "Densities of states are of both spins, and are converged to about 5%, except beside narrow peaks and in dips. Those at the Fermi level are averaged over about 0.1 eV, so beside a steep edge they take in its tail.", "The rest of the states lies in shells that aren't named, such as most elements' outer s, or in no orbital, as between the atoms. Most metals' empty p shells aren't projected on, so their neighbours' counts and shares take in part of that weight.", "The d shell of Pa is wide enough to take in part of the neighbours' states, so its weight in the filled states and at the Fermi level can be too high.", "These states are calculated without spin–orbit coupling, which would split Se 4p.", "The remaining notes are on the crystal's structure and ground state.", "Few compounds of Pa have been made, so a missing competing phase is likelier than usual.", "A partly filled 5f shell has several states in r²SCAN, and a calculation can end in one that is up to 0.1 eV per atom above the lowest, with another gap and another ranking of the magnetic orders. In our tests, r²SCAN's volumes for metals with moments on uranium, plutonium or americium ran from 6% too small to 15% too large.", "The ground state's moments on protactinium are the spins alone, without the orbital moments that spin–orbit coupling brings. The real moments on protactinium, and their order, may be quite different, and in many such metals they vanish.", "DFT can miss strong correlation in the 5f bands of protactinium, so the real states at the Fermi level may be quite different.", "r²SCAN can give a metal moments that are too large, or that the real one lacks, and can choose the wrong order."], "structure": {"cell": {"a": 6.675, "b": 11.563, "c": 7.019, "beta": 108.41}, "sites": [["Li", "2a", 0, 0, 0], ["Li", "4g", 0, 0.3302, 0], ["Pa", "2d", 0, 0.5, 0.5], ["Zr", "4h", 0, 0.1549, 0.5], ["Se", "4i", 0.2474, 0, 0.764], ["Se", "8j", 0.2467, 0.1735, 0.2503]], "relaxed_in": "r²SCAN", "starting_structure": "a calculated one from the Alexandria database"}, "values": {"filled_shells": {"Pa 6d": {"electrons_per_atom": 2.7, "centre_eV": null, "lower_mark_eV": null, "upper_mark_eV": -1.3}, "Pa 5f": {"electrons_per_atom": 1.8, "centre_eV": -1.31, "lower_mark_eV": -3.9, "upper_mark_eV": -0.1}, "Zr 4d": {"electrons_per_atom": 2.9, "centre_eV": -3.01, "lower_mark_eV": null, "upper_mark_eV": -0.3}, "Se 4p": {"electrons_per_atom": 4.7, "centre_eV": -3.98, "lower_mark_eV": -5.4, "upper_mark_eV": -2.7}}, "states_at_the_fermi_level_per_eV_per_atom": 0.23, "mean_states_per_eV_per_atom_in_ranges_from_the_fermi_level": {"−1.5 to 0 eV": 0.22, "−0.3 to 0 eV": 0.29, "0 to 0.3 eV": 0.33, "0 to 1.5 eV": 0.93}, "shares_at_the_fermi_level_percent": {"Zr 4d": 44, "Pa 5f": 33, "Pa 6d": 9, "Se 4p": 9, "the rest": 4}, "states_at_the_fermi_level_per_eV_per_atom_of_its_element": {"Pa 6d": 0.25, "Pa 5f": 0.9, "Zr 4d": 0.6, "Se 4p": 0.041}}, "ground_state": {"method": "r²SCAN", "program": "our DFT code", "energy_above_hull_meV_per_atom": 37, "magnetic_order": "antiferromagnetic"}, "notes_on_the_results": {"notes": ["Part of Pa 6d lies far down, among the s bands, which pull its lower mark down to −14.0 eV, and can pull its centre too, which comes out at −5.17 eV, so neither is given as a value.", "Part of Zr 4d lies far down, among the s bands, which pull its lower mark down to −8.2 eV, so that isn't given as a value.", "Within 1.5 eV of the Fermi level the density of states, per eV and atom and averaged over about 0.1 eV, is highest (2.08) at +1.30 eV. Unaveraged, it is under 0.002, as in a gap or a very light band, from about −2.08 to −0.93 eV."]}, "run_times": {"this_property": ["Our DFT code, r²SCAN single point with density of states (24 atoms, 96 k-points, 640-point k-mesh for the density of states, spin-polarised): 4.0 min on 16 vCPUs (AMD EPYC)."]}}